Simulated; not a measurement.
{"formula": "VNiRuRh", "space_group": "Pmmm", "property": "relaxed structure and formation energy", "method": {"name": "r²SCAN", "program": "dft", "known_error": "On alloys and other crystals with few anions or none in our tests, it missed measured formation enthalpies by 0.05 eV per atom and volumes by 1.5% on average. Its competing phases and elements may have used any of our builds. Put on one zero, their energies agreed within 0.13 meV per atom in nine of ten, but about one magnetic run in fifty ended in another state."}, "notes": ["A learned potential took the relaxation's first steps, and DFT finished it. No distortion of lower symmetry was looked for, except any that an order of spins or orbitals brings, so the crystal may be unstable against one.", "The hull is built from a list of measured and predicted phases of these elements, in the same method. Most of those were relaxed by a learned potential and then loosely by DFT, which in a few left the potential's cell as it was.", "In our tests the cohesive energies of 22 transition metals missed by 0.4 eV per atom on average, and a compound carries its elements' errors in proportion.", "The states at the Fermi level are averaged over about 0.1 eV.", "Our list of phases has no other structure of this formula, so none was compared."], "structure": {"cell": {"a": 3.519, "b": 3.732, "c": 3.835}, "sites": [["V", "1a", 0, 0, 0], ["Ni", "1g", 0, 0.5, 0.5], ["Ru", "1f", 0.5, 0.5, 0], ["Rh", "1d", 0.5, 0, 0.5]], "relaxed_in": "r²SCAN", "before_relaxation": {"source": "a calculated one from the Alexandria database", "space_group": "Pmmm", "cell": {"a": 3.566, "b": 3.774, "c": 3.864}, "sites": [["V", "1a", 0, 0, 0], ["Ni", "1g", 0, 0.5, 0.5], ["Ru", "1f", 0.5, 0.5, 0], ["Rh", "1d", 0.5, 0, 0.5]]}}, "values": {"formation_energy_eV_per_atom": -0.258, "energy_above_hull_meV_per_atom": 22, "cohesive_energy_eV_per_atom": 5.52, "band_gap_eV": 0.0, "states_at_fermi_level_per_eV_per_atom": 0.65, "unenhanced_sommerfeld_coefficient_mJ_per_K2_per_mol_of_atoms": 1.53, "density_g_per_cm3": 10.34, "volume_Å3_per_atom": 12.59, "magnetic_order": "none", "dimensions_of_bonding": 3, "is_polar": false, "nearest_neighbours_Å": {"Ni–Rh": 2.56, "V–Ru": 2.56}, "neighbours": {"V": "4 Ru at 2.56 Å, 4 Rh at 2.60 Å and 4 Ni at 2.68 Å [cuboctahedron]", "Ni": "4 Rh at 2.56 Å, 4 Ru at 2.60 Å and 4 V at 2.68 Å [cuboctahedron]", "Ru": "4 V at 2.56 Å, 4 Ni at 2.60 Å and 4 Rh at 2.68 Å [cuboctahedron]", "Rh": "4 Ni at 2.56 Å, 4 V at 2.60 Å and 4 Ru at 2.68 Å [cuboctahedron]"}, "shortest_distances_of_other_pairs_Å": {"V–V": 3.52, "Ni–Ni": 3.52, "Ru–Ru": 3.52, "Rh–Rh": 3.52}, "lowest_mixture_of_other_formulas": [{"formula": "VNi3", "space_group": "I4/mmm", "share_of_atoms": 0.333, "formation_energy_eV_per_atom": -0.223, "structure_is_from": "the Materials Project"}, {"formula": "VRh3", "space_group": "P6_3/mmc", "share_of_atoms": 0.333, "formation_energy_eV_per_atom": -0.424, "structure_is_from": "the Materials Project"}, {"formula": "V3Ru5", "space_group": "Pbam", "share_of_atoms": 0.222, "formation_energy_eV_per_atom": -0.29, "structure_is_by_analogy": true}, {"formula": "Ru", "share_of_atoms": 0.111}], "energy_above_that_mixture_meV_per_atom": 22}, "notes_on_the_results": {"notes": ["The formation energy is relative to bcc V, ferromagnetic fcc Ni, hcp Ru and fcc Rh.", "The VRh₃ in the mixture lies 9 meV per atom below a measured form, which is in space group Pm-3m (COD 1523066).", "No lower state came from starting with parallel or opposed spins."]}, "run_times": {"relaxation_and_ground_state": ["The learned potential PET-OMat, first guess at the structure, which DFT may not use (4 atoms): 10 s on 4 vCPUs (AMD EPYC).", "r²SCAN single point, 13 runs: from 8 s (4 atoms, 180 k-points, spin-polarised) to 27 s (8 atoms, 448 k-points, spin-polarised, light settings) on 4 vCPUs (AMD EPYC), summing to 3.5 min.", "r²SCAN relaxation (4 atoms, 686 k-points, 5 steps): 16 s on 4 vCPUs (AMD EPYC).", "r²SCAN relaxation (4 atoms, 4,056 k-points, 5 steps): 17 s on 16 vCPUs (AMD EPYC).", "r²SCAN single point with band energies (4 atoms, 896 k-points, bands at 615 k-points): 15 s on 4 vCPUs (AMD EPYC).", "Together these used 21 vCPU-minutes."]}}